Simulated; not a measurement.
{"material": "amorphous La₀.₇Ti₀.₃O₁N₀.₄₃ on GaN", "family": "amorphous insulators on GaN and silicon carbide", "design": {"channel": "GaN", "host": "La", "guest": "Ti", "share": 0.3, "nitrogen": 0.3}, "what": "one periodic stack of amorphous La₀.₇Ti₀.₃O₁N₀.₄₃ and GaN(0001), with two interfaces", "formula": "Ga120La28Ti12H18N140O45", "method": "Quenched from the melt with the learned potential PET-MAD, and partly relaxed in r²SCAN with the channel's inner planes held. The barriers use this stack's line-up, HSE06 edges for the channel, and dielectric-dependent PBE0 edges for the vibrating glass. The channel is two mirrored halves, whose backs are capped with hydrogen and face each other across a gap.", "check_against_measurements": {"summary": "Barriers for holes were compared with 18 photoemission values from three groups, mostly of simple oxides on GaN. A change of insulator within one group's values was 0.63 eV off, against 1.03 eV for predicting no change, but among the metal oxides alone it was hardly better than predicting no change. Barriers for electrons failed the same check (1.6 eV off, no better than no change), and oxynitrides, the interface's own dipole and the other properties are unchecked.", "properties": {"barrier for holes": {"bar": "missed, with an error in a change of 0.63 eV, where 0.5 was allowed and predicting no change gives 1.03", "least_change_taken_as_resolved": "0.65 eV"}}, "failed": {"barrier for electrons": "an error in a change of 1.63 eV, against a bar of 0.50 and 1.60 for predicting no change"}}, "known_limit": "Against 12 measured cases on GaN and SiC, ten of this method's conduction edges were within about 0.8 eV, as often high as low. MgO's was about 3 eV too low, and that of an oxide of Al and Ti 1.5 eV too high. So a change in the barrier for electrons between insulators was no better than predicting none.", "caveats": ["By our own rule, a cell is partly crystallised if its cations' strongest Bragg peak is over half a perfect crystal's. Glassy ones have 0.15 to 0.4 of it, and some lie between.", "The hybrid's gaps of these glasses can miss those of real films by about 2 eV either way. Silica's is 9.9 eV against a measured 8.9 (Afanas'ev and Stesmans, 2000), and MgO's barriers on GaN are 2.3 eV for holes and 0.1 for electrons, against a measured 1.2 and 2.8 (Supardan and colleagues, 2019)."], "against_photoemission": "This very pair wasn't compared. In the check's La₂O₃ on GaN, the barrier for holes is 0.97 eV below one group's measured value. Nitrogen moves the valence edge, and this design may miss by another amount.", "quench_ps": 13.8, "partly_crystallised": false, "strongest_bragg_peak_of_the_cations": 0.406, "barriers_ev": {"electrons": 1.095, "holes": -0.645}, "r2scan_gap_at_one_k_point_ev": 1.614, "largest_force_left_ev_angstrom": 0.086, "structure_from_learned_potential": {"lattice_angstrom": [[9.567, 5.524, 0.0], [-9.567, 5.524, 0.0], [0.0, 0.0, 46.556]], "sites_fractional": [["Ga", 0.9963, 0.4947, 0.6031], ["Ga", 0.1703, 0.8379, 0.5955], ["Ga", 0.0122, 0.0053, 0.6051], ["Ga", 0.1728, 0.3341, 0.6026], ["Ga", 0.3351, 0.6672, 0.6039], ["Ga", 0.3423, 0.1859, 0.6075], ["Ga", 0.5178, 0.5141, 0.6055], ["Ga", 0.6764, 0.844, 0.6036], ["Ga", 0.5012, 0.9971, 0.6061], ["Ga", 0.6669, 0.3297, 0.6031], ["Ga", 0.8461, 0.6718, 0.601], ["Ga", 0.8402, 0.171, 0.5922], ["N", 0.1659, 0.6658, 0.5897], ["N", 0.3399, 0.0103, 0.5919], ["N", 0.175, 0.1703, 0.589], ["N", 0.342, 0.5037, 0.5907], ["N", 0.5026, 0.8343, 0.5899], ["N", 0.5072, 0.3416, 0.5898], ["N", 0.6784, 0.6777, 0.5886], ["N", 0.8456, 0.0055, 0.5883], ["N", 0.6663, 0.1619, 0.5888], ["N", 0.8333, 0.497, 0.5886], ["N", 0.0075, 0.8422, 0.5867], ["N", 0.0088, 0.3382, 0.587], ["Ga", 0.1667, 0.665, 0.5465], ["Ga", 0.3364, 0.0045, 0.5474], ["Ga", 0.1679, 0.1666, 0.5475], ["Ga", 0.3356, 0.5005, 0.5479], ["Ga", 0.5005, 0.8335, 0.5477], ["Ga", 0.5002, 0.3349, 0.5478], ["Ga", 0.6671, 0.6672, 0.5471], ["Ga", 0.8348, 0.9973, 0.5459], ["Ga", 0.6639, 0.1661, 0.546], ["Ga", 0.8328, 0.4993, 0.5468], ["Ga", 0.9993, 0.8346, 0.5454], ["Ga", 0.0038, 0.3363, 0.5452], ["N", 0.0, 0.5, 0.5331], ["N", 0.1667, 0.8333, 0.5331], ["N", 0.0, 0.0, 0.5331], ["N", 0.1667, 0.3333, 0.5331], ["N", 0.3333, 0.6667, 0.5331], ["N", 0.3333, 0.1667, 0.5331], ["N", 0.5, 0.5, 0.5331], ["N", 0.6667, 0.8333, 0.5331], ["N", 0.5, 0.0, 0.5331], ["N", 0.6667, 0.3333, 0.5331], ["N", 0.8333, 0.6667, 0.5331], ["N", 0.8333, 0.1667, 0.5331], ["Ga", 0.0, 0.5, 0.4911], ["Ga", 0.1667, 0.8333, 0.4911], ["Ga", 0.0, 0.0, 0.4911], ["Ga", 0.1667, 0.3333, 0.4911], ["Ga", 0.3333, 0.6667, 0.4911], ["Ga", 0.3333, 0.1667, 0.4911], ["Ga", 0.5, 0.5, 0.4911], ["Ga", 0.6667, 0.8333, 0.4911], ["Ga", 0.5, 0.0, 0.4911], ["Ga", 0.6667, 0.3333, 0.4911], ["Ga", 0.8333, 0.6667, 0.4911], ["Ga", 0.8333, 0.1667, 0.4911], ["N", 0.1667, 0.6667, 0.4773], ["N", 0.3333, 1.0, 0.4773], ["N", 0.1667, 0.1667, 0.4773], ["N", 0.3333, 0.5, 0.4773], ["N", 0.5, 0.8333, 0.4773], ["N", 0.5, 0.3333, 0.4773], ["N", 0.6667, 0.6667, 0.4773], ["N", 0.8333, 1.0, 0.4773], ["N", 0.6667, 0.1667, 0.4773], ["N", 0.8333, 0.5, 0.4773], ["N", 0.0, 0.8333, 0.4773], ["N", 1.0, 0.3333, 0.4773], ["Ga", 0.1667, 0.6667, 0.4353], ["Ga", 0.3333, 1.0, 0.4353], ["Ga", 0.1667, 0.1667, 0.4353], ["Ga", 0.3333, 0.5, 0.4353], ["Ga", 0.5, 0.8333, 0.4353], ["Ga", 0.5, 0.3333, 0.4353], ["Ga", 0.6667, 0.6667, 0.4353], ["Ga", 0.8333, 1.0, 0.4353], ["Ga", 0.6667, 0.1667, 0.4353], ["Ga", 0.8333, 0.5, 0.4353], ["Ga", 0.0, 0.8333, 0.4353], ["Ga", 1.0, 0.3333, 0.4353], ["N", 0.0, 0.5, 0.4216], ["N", 0.1667, 0.8333, 0.4216], ["N", 0.0, 0.0, 0.4216], ["N", 0.1667, 0.3333, 0.4216], ["N", 0.3333, 0.6667, 0.4216], ["N", 0.3333, 0.1667, 0.4216], ["N", 0.5, 0.5, 0.4216], ["N", 0.6667, 0.8333, 0.4216], ["N", 0.5, 0.0, 0.4216], ["N", 0.6667, 0.3333, 0.4216], ["N", 0.8333, 0.6667, 0.4216], ["N", 0.8333, 0.1667, 0.4216], ["Ga", 0.0, 0.5, 0.3795], ["Ga", 0.1667, 0.8333, 0.3795], ["Ga", 0.0, 0.0, 0.3795], ["Ga", 0.1667, 0.3333, 0.3795], ["Ga", 0.3333, 0.6667, 0.3795], ["Ga", 0.3333, 0.1667, 0.3795], ["Ga", 0.5, 0.5, 0.3795], ["Ga", 0.6667, 0.8333, 0.3795], ["Ga", 0.5, 0.0, 0.3795], ["Ga", 0.6667, 0.3333, 0.3795], ["Ga", 0.8333, 0.6667, 0.3795], ["Ga", 0.8333, 0.1667, 0.3795], ["N", 0.1667, 0.6667, 0.3658], ["N", 0.3333, 1.0, 0.3658], ["N", 0.1667, 0.1667, 0.3658], ["N", 0.3333, 0.5, 0.3658], ["N", 0.5, 0.8333, 0.3658], ["N", 0.5, 0.3333, 0.3658], ["N", 0.6667, 0.6667, 0.3658], ["N", 0.8333, 1.0, 0.3658], ["N", 0.6667, 0.1667, 0.3658], ["N", 0.8333, 0.5, 0.3658], ["N", 0.0, 0.8333, 0.3658], ["N", 1.0, 0.3333, 0.3658], ["H", 0.3333, 1.0, 0.3439], ["H", 0.1667, 0.1667, 0.3439], ["H", 0.3333, 0.5, 0.3439], ["H", 0.5, 0.8333, 0.3439], ["H", 0.6667, 0.6667, 0.3439], ["H", 0.6667, 0.1667, 0.3439], ["H", 0.8333, 0.5, 0.3439], ["H", 0.0, 0.8333, 0.3439], ["H", 1.0, 0.3333, 0.3439], ["Ga", 0.9997, 0.5209, 0.996], ["Ga", 0.18, 0.8568, 0.9971], ["Ga", 0.9958, 0.0037, 0.9944], ["Ga", 0.1822, 0.335, 0.9997], ["Ga", 0.3304, 0.6709, 0.9987], ["Ga", 0.3199, 0.1384, 0.0009], ["Ga", 0.5009, 0.4982, 0.0001], ["Ga", 0.6585, 0.8263, 0.9989], ["Ga", 0.5108, 0.0008, 0.0001], ["Ga", 0.6584, 0.3296, 0.0005], ["Ga", 0.8367, 0.672, 0.0093], ["Ga", 0.8342, 0.1687, 0.007], ["N", 0.1659, 0.6782, 0.0123], ["N", 0.3469, 0.9964, 0.0171], ["N", 0.1612, 0.1598, 0.0131], ["N", 0.3375, 0.5067, 0.0137], ["N", 0.4989, 0.8299, 0.0143], ["N", 0.4868, 0.3229, 0.0135], ["N", 0.6662, 0.6655, 0.0149], ["N", 0.829, 0.997, 0.0127], ["N", 0.6708, 0.1719, 0.0158], ["N", 0.8284, 0.4991, 0.0144], ["N", 0.0039, 0.8424, 0.012], ["N", 0.0064, 0.3405, 0.0097], ["Ga", 0.1675, 0.6693, 0.0545], ["Ga", 0.3351, 0.9995, 0.0572], ["Ga", 0.1659, 0.1656, 0.0552], ["Ga", 0.3343, 0.5019, 0.0556], ["Ga", 0.4992, 0.8328, 0.0556], ["Ga", 0.4974, 0.3314, 0.0555], ["Ga", 0.6642, 0.6664, 0.057], ["Ga", 0.833, 0.9973, 0.0557], ["Ga", 0.6648, 0.1664, 0.0572], ["Ga", 0.833, 0.4974, 0.0567], ["Ga", 0.0044, 0.8379, 0.0559], ["Ga", 0.0031, 0.3367, 0.0553], ["N", 0.0, 0.5, 0.0695], ["N", 0.1667, 0.8333, 0.0695], ["N", 0.0, 0.0, 0.0695], ["N", 0.1667, 0.3333, 0.0695], ["N", 0.3333, 0.6667, 0.0695], ["N", 0.3333, 0.1667, 0.0695], ["N", 0.5, 0.5, 0.0695], ["N", 0.6667, 0.8333, 0.0695], ["N", 0.5, 0.0, 0.0695], ["N", 0.6667, 0.3333, 0.0695], ["N", 0.8333, 0.6667, 0.0695], ["N", 0.8333, 0.1667, 0.0695], ["Ga", 0.0, 0.5, 0.1116], ["Ga", 0.1667, 0.8333, 0.1116], ["Ga", 0.0, 0.0, 0.1116], ["Ga", 0.1667, 0.3333, 0.1116], ["Ga", 0.3333, 0.6667, 0.1116], ["Ga", 0.3333, 0.1667, 0.1116], ["Ga", 0.5, 0.5, 0.1116], ["Ga", 0.6667, 0.8333, 0.1116], ["Ga", 0.5, 0.0, 0.1116], ["Ga", 0.6667, 0.3333, 0.1116], ["Ga", 0.8333, 0.6667, 0.1116], ["Ga", 0.8333, 0.1667, 0.1116], ["N", 0.1667, 0.6667, 0.1253], ["N", 0.3333, 1.0, 0.1253], ["N", 0.1667, 0.1667, 0.1253], ["N", 0.3333, 0.5, 0.1253], ["N", 0.5, 0.8333, 0.1253], ["N", 0.5, 0.3333, 0.1253], ["N", 0.6667, 0.6667, 0.1253], ["N", 0.8333, 1.0, 0.1253], ["N", 0.6667, 0.1667, 0.1253], ["N", 0.8333, 0.5, 0.1253], ["N", 0.0, 0.8333, 0.1253], ["N", 1.0, 0.3333, 0.1253], ["Ga", 0.1667, 0.6667, 0.1674], ["Ga", 0.3333, 1.0, 0.1674], ["Ga", 0.1667, 0.1667, 0.1674], ["Ga", 0.3333, 0.5, 0.1674], ["Ga", 0.5, 0.8333, 0.1674], ["Ga", 0.5, 0.3333, 0.1674], ["Ga", 0.6667, 0.6667, 0.1674], ["Ga", 0.8333, 1.0, 0.1674], ["Ga", 0.6667, 0.1667, 0.1674], ["Ga", 0.8333, 0.5, 0.1674], ["Ga", 0.0, 0.8333, 0.1674], ["Ga", 1.0, 0.3333, 0.1674], ["N", 0.0, 0.5, 0.1811], ["N", 0.1667, 0.8333, 0.1811], ["N", 0.0, 0.0, 0.1811], ["N", 0.1667, 0.3333, 0.1811], ["N", 0.3333, 0.6667, 0.1811], ["N", 0.3333, 0.1667, 0.1811], ["N", 0.5, 0.5, 0.1811], ["N", 0.6667, 0.8333, 0.1811], ["N", 0.5, 0.0, 0.1811], ["N", 0.6667, 0.3333, 0.1811], ["N", 0.8333, 0.6667, 0.1811], ["N", 0.8333, 0.1667, 0.1811], ["Ga", 0.0, 0.5, 0.2231], ["Ga", 0.1667, 0.8333, 0.2231], ["Ga", 0.0, 0.0, 0.2231], ["Ga", 0.1667, 0.3333, 0.2231], ["Ga", 0.3333, 0.6667, 0.2231], ["Ga", 0.3333, 0.1667, 0.2231], ["Ga", 0.5, 0.5, 0.2231], ["Ga", 0.6667, 0.8333, 0.2231], ["Ga", 0.5, 0.0, 0.2231], ["Ga", 0.6667, 0.3333, 0.2231], ["Ga", 0.8333, 0.6667, 0.2231], ["Ga", 0.8333, 0.1667, 0.2231], ["N", 0.1667, 0.6667, 0.2369], ["N", 0.3333, 1.0, 0.2369], ["N", 0.1667, 0.1667, 0.2369], ["N", 0.3333, 0.5, 0.2369], ["N", 0.5, 0.8333, 0.2369], ["N", 0.5, 0.3333, 0.2369], ["N", 0.6667, 0.6667, 0.2369], ["N", 0.8333, 1.0, 0.2369], ["N", 0.6667, 0.1667, 0.2369], ["N", 0.8333, 0.5, 0.2369], ["N", 0.0, 0.8333, 0.2369], ["N", 1.0, 0.3333, 0.2369], ["H", 0.3333, 1.0, 0.2588], ["H", 0.1667, 0.1667, 0.2588], ["H", 0.3333, 0.5, 0.2588], ["H", 0.5, 0.8333, 0.2588], ["H", 0.6667, 0.6667, 0.2588], ["H", 0.6667, 0.1667, 0.2588], ["H", 0.8333, 0.5, 0.2588], ["H", 0.0, 0.8333, 0.2588], ["H", 1.0, 0.3333, 0.2588], ["N", 0.8234, 0.4231, 0.7964], ["Ti", 0.4754, 0.0795, 0.8048], ["N", 0.1092, 0.1059, 0.7659], ["O", 0.6339, 0.7825, 0.9609], ["La", 0.5002, 0.1429, 0.6777], ["N", 0.8972, 0.7003, 0.6399], ["La", 0.281, 0.0407, 0.7453], ["La", 0.4399, 0.6031, 0.9295], ["O", 0.8071, 0.2055, 0.9238], ["O", 0.9408, 0.0525, 0.8872], ["N", 0.39, 0.4771, 0.7614], ["Ti", 0.4647, 0.4163, 0.67], ["N", 0.5657, 0.0144, 0.961], ["N", 0.61, 0.0298, 0.7977], ["N", 0.6378, 0.3197, 0.9606], ["O", 0.042, 0.2089, 0.6915], ["La", 0.4287, 0.24, 0.8679], ["La", 0.5581, 0.6659, 0.7958], ["La", 0.7062, 0.6665, 0.7327], ["La", 0.6288, 0.968, 0.7459], ["N", 0.1743, 0.523, 0.7264], ["O", 0.954, 0.0048, 0.956], ["O", 0.8413, 0.5036, 0.8957], ["N", 0.3619, 0.2449, 0.6481], ["La", 0.7433, 0.9454, 0.9278], ["O", 0.9939, 0.8149, 0.7926], ["La", 0.2912, 0.3023, 0.7975], ["La", 0.7138, 0.6114, 0.8697], ["O", 0.5214, 0.4538, 0.9006], ["O", 0.7411, 0.0547, 0.8558], ["La", 0.0387, 0.3736, 0.9424], ["Ti", 0.8509, 0.9476, 0.8514], ["O", 0.6596, 0.0012, 0.6956], ["La", 0.7158, 0.3125, 0.743], ["La", 0.0628, 0.2651, 0.7384], ["O", 0.5783, 0.3916, 0.6961], ["O", 0.3118, 0.6592, 0.6433], ["O", 0.1706, 0.8231, 0.8979], ["O", 0.5013, 0.4704, 0.8246], ["N", 0.721, 0.586, 0.784], ["Ti", 0.7613, 0.7401, 0.6542], ["Ti", 0.3647, 0.5583, 0.7297], ["N", 0.507, 0.2564, 0.7883], ["O", 0.3631, 0.4777, 0.6923], ["La", 0.3501, 0.8824, 0.9329], ["O", 0.5227, 0.4952, 0.9611], ["O", 0.2331, 0.1759, 0.8414], ["Ti", 0.9016, 0.6029, 0.7818], ["Ti", 0.9552, 0.958, 0.7836], ["N", 0.9815, 0.5396, 0.9565], ["La", 0.1567, 0.9067, 0.8323], ["N", 0.0476, 0.0153, 0.6454], ["O", 0.106, 0.6342, 0.775], ["N", 0.4316, 0.0452, 0.8447], ["Ti", 0.6419, 0.4137, 0.8073], ["Ti", 0.1661, 0.1678, 0.6652], ["Ti", 0.1819, 0.5917, 0.8061], ["O", 0.675, 0.7848, 0.8436], ["La", 0.8527, 0.2119, 0.8088], ["O", 0.0355, 0.6124, 0.6913], ["La", 0.8299, 0.1305, 0.6663], ["O", 0.2977, 0.961, 0.7909], ["O", 0.1268, 0.6676, 0.8356], ["O", 0.1455, 0.3101, 0.6416], ["O", 0.7942, 0.7484, 0.9133], ["O", 0.7864, 0.8761, 0.7631], ["La", 0.5122, 0.8803, 0.8502], ["Ti", 0.6392, 0.178, 0.941], ["O", 0.9614, 0.3504, 0.8607], ["O", 0.2335, 0.1757, 0.9025], ["O", 0.7894, 0.292, 0.697], ["O", 0.8481, 0.2023, 0.757], ["La", 0.7773, 0.5497, 0.9405], ["N", 0.7119, 0.8803, 0.6436], ["N", 0.5785, 0.5637, 0.6462], ["O", 0.51, 0.1053, 0.7302], ["O", 0.1861, 0.4706, 0.9031], ["O", 0.2243, 0.0781, 0.6951], ["O", 0.5037, 0.819, 0.9036], ["O", 0.6538, 0.2879, 0.6417], ["La", 0.1172, 0.2659, 0.8706], ["O", 0.9622, 0.4348, 0.6406], ["N", 0.9425, 0.0426, 0.8189], ["O", 0.9407, 0.8395, 0.86], ["La", 0.7433, 0.2565, 0.876], ["O", 0.6643, 0.3837, 0.8481], ["Ti", 0.0923, 0.6348, 0.7308], ["La", 0.0663, 0.8398, 0.6789], ["La", 0.384, 0.2637, 0.9412], ["O", 0.2193, 0.3442, 0.9605], ["O", 0.8913, 0.5711, 0.7412], ["La", 0.0459, 0.938, 0.9131], ["O", 0.3693, 0.6908, 0.8134], ["O", 0.3205, 0.6791, 0.959], ["O", 0.1308, 0.4053, 0.8074], ["O", 0.4879, 0.9777, 0.6457], ["O", 0.1902, 0.8227, 0.725], ["N", 0.2477, 0.0071, 0.9649], ["N", 0.5223, 0.7343, 0.7287], ["La", 0.5095, 0.7916, 0.6722], ["La", 0.1464, 0.4822, 0.6715], ["N", 0.8242, 0.7603, 0.6917], ["La", 0.8093, 0.4806, 0.6688], ["La", 0.0718, 0.5893, 0.8826], ["O", 0.5123, 0.1476, 0.9113]]}, "structure_after_r2scan": {"lattice_angstrom": [[9.567, 5.524, 0.0], [-9.567, 5.524, 0.0], [0.0, 0.0, 46.556]], "sites_fractional": [["Ga", 0.9931, 0.4925, 0.6031], ["Ga", 0.1677, 0.8361, 0.5961], ["Ga", 0.0099, 0.0013, 0.6044], ["Ga", 0.168, 0.3295, 0.6026], ["Ga", 0.33, 0.6614, 0.6039], ["Ga", 0.3385, 0.1828, 0.6071], ["Ga", 0.5122, 0.5088, 0.6059], ["Ga", 0.6735, 0.84, 0.6039], ["Ga", 0.4934, 0.9914, 0.605], ["Ga", 0.6652, 0.3241, 0.6048], ["Ga", 0.8409, 0.6664, 0.6017], ["Ga", 0.8382, 0.1689, 0.5925], ["N", 0.163, 0.664, 0.5895], ["N", 0.3356, 0.0082, 0.5905], ["N", 0.1722, 0.1676, 0.5885], ["N", 0.3377, 0.4985, 0.5903], ["N", 0.4984, 0.8294, 0.5897], ["N", 0.5069, 0.3386, 0.5903], ["N", 0.6737, 0.6728, 0.5888], ["N", 0.8431, 0.0031, 0.5884], ["N", 0.6631, 0.1575, 0.5889], ["N", 0.8289, 0.492, 0.5887], ["N", 0.0028, 0.836, 0.5868], ["N", 0.0061, 0.3361, 0.5868], ["Ga", 0.1664, 0.665, 0.5468], ["Ga", 0.3353, 0.0041, 0.5474], ["Ga", 0.168, 0.1666, 0.5474], ["Ga", 0.3351, 0.4997, 0.5481], ["Ga", 0.5, 0.8327, 0.5479], ["Ga", 0.5006, 0.3347, 0.5484], ["Ga", 0.6666, 0.6666, 0.5475], ["Ga", 0.8346, 0.9972, 0.5462], ["Ga", 0.6634, 0.1659, 0.5464], ["Ga", 0.8319, 0.4986, 0.5473], ["Ga", 0.9988, 0.8338, 0.5458], ["Ga", 0.0037, 0.3362, 0.5454], ["N", 0.0, 0.5, 0.5331], ["N", 0.1667, 0.8333, 0.5331], ["N", 0.0, 0.0, 0.5331], ["N", 0.1667, 0.3333, 0.5331], ["N", 0.3333, 0.6667, 0.5331], ["N", 0.3333, 0.1667, 0.5331], ["N", 0.5, 0.5, 0.5331], ["N", 0.6667, 0.8333, 0.5331], ["N", 0.5, 0.0, 0.5331], ["N", 0.6667, 0.3333, 0.5331], ["N", 0.8333, 0.6667, 0.5331], ["N", 0.8333, 0.1667, 0.5331], ["Ga", 0.0, 0.5, 0.4911], ["Ga", 0.1667, 0.8333, 0.4911], ["Ga", 0.0, 0.0, 0.4911], ["Ga", 0.1667, 0.3333, 0.4911], ["Ga", 0.3333, 0.6667, 0.4911], ["Ga", 0.3333, 0.1667, 0.4911], ["Ga", 0.5, 0.5, 0.4911], ["Ga", 0.6667, 0.8333, 0.4911], ["Ga", 0.5, 0.0, 0.4911], ["Ga", 0.6667, 0.3333, 0.4911], ["Ga", 0.8333, 0.6667, 0.4911], ["Ga", 0.8333, 0.1667, 0.4911], ["N", 0.1667, 0.6667, 0.4773], ["N", 0.3333, 1.0, 0.4773], ["N", 0.1667, 0.1667, 0.4773], ["N", 0.3333, 0.5, 0.4773], ["N", 0.5, 0.8333, 0.4773], ["N", 0.5, 0.3333, 0.4773], ["N", 0.6667, 0.6667, 0.4773], ["N", 0.8333, 1.0, 0.4773], ["N", 0.6667, 0.1667, 0.4773], ["N", 0.8333, 0.5, 0.4773], ["N", 0.0, 0.8333, 0.4773], ["N", 1.0, 0.3333, 0.4773], ["Ga", 0.1667, 0.6667, 0.4353], ["Ga", 0.3333, 1.0, 0.4353], ["Ga", 0.1667, 0.1667, 0.4353], ["Ga", 0.3333, 0.5, 0.4353], ["Ga", 0.5, 0.8333, 0.4353], ["Ga", 0.5, 0.3333, 0.4353], ["Ga", 0.6667, 0.6667, 0.4353], ["Ga", 0.8333, 1.0, 0.4353], ["Ga", 0.6667, 0.1667, 0.4353], ["Ga", 0.8333, 0.5, 0.4353], ["Ga", 0.0, 0.8333, 0.4353], ["Ga", 1.0, 0.3333, 0.4353], ["N", 0.0, 0.5, 0.4216], ["N", 0.1667, 0.8333, 0.4216], ["N", 0.0, 0.0, 0.4216], ["N", 0.1667, 0.3333, 0.4216], ["N", 0.3333, 0.6667, 0.4216], ["N", 0.3333, 0.1667, 0.4216], ["N", 0.5, 0.5, 0.4216], ["N", 0.6667, 0.8333, 0.4216], ["N", 0.5, 0.0, 0.4216], ["N", 0.6667, 0.3333, 0.4216], ["N", 0.8333, 0.6667, 0.4216], ["N", 0.8333, 0.1667, 0.4216], ["Ga", 0.0, 0.5, 0.3795], ["Ga", 0.1667, 0.8333, 0.3795], ["Ga", 0.0, 0.0, 0.3795], ["Ga", 0.1667, 0.3333, 0.3795], ["Ga", 0.3333, 0.6667, 0.3795], ["Ga", 0.3333, 0.1667, 0.3795], ["Ga", 0.5, 0.5, 0.3795], ["Ga", 0.6667, 0.8333, 0.3795], ["Ga", 0.5, 0.0, 0.3795], ["Ga", 0.6667, 0.3333, 0.3795], ["Ga", 0.8333, 0.6667, 0.3795], ["Ga", 0.8333, 0.1667, 0.3795], ["N", 0.1667, 0.6667, 0.3658], ["N", 0.3333, 1.0, 0.3658], ["N", 0.1667, 0.1667, 0.3658], ["N", 0.3333, 0.5, 0.3658], ["N", 0.5, 0.8333, 0.3658], ["N", 0.5, 0.3333, 0.3658], ["N", 0.6667, 0.6667, 0.3658], ["N", 0.8333, 1.0, 0.3658], ["N", 0.6667, 0.1667, 0.3658], ["N", 0.8333, 0.5, 0.3658], ["N", 0.0, 0.8333, 0.3658], ["N", 1.0, 0.3333, 0.3658], ["H", 0.3333, 1.0, 0.3439], ["H", 0.1667, 0.1667, 0.3439], ["H", 0.3333, 0.5, 0.3439], ["H", 0.5, 0.8333, 0.3439], ["H", 0.6667, 0.6667, 0.3439], ["H", 0.6667, 0.1667, 0.3439], ["H", 0.8333, 0.5, 0.3439], ["H", 0.0, 0.8333, 0.3439], ["H", 1.0, 0.3333, 0.3439], ["Ga", 0.9963, 0.5193, 0.9958], ["Ga", 0.1768, 0.8561, 0.997], ["Ga", 0.9931, 0.0026, 0.9939], ["Ga", 0.1773, 0.3341, 0.9989], ["Ga", 0.3275, 0.6698, 0.9984], ["Ga", 0.3173, 0.1379, 0.0002], ["Ga", 0.4967, 0.496, 0.9996], ["Ga", 0.655, 0.8248, 0.9989], ["Ga", 0.5068, 0.9986, 0.9999], ["Ga", 0.6542, 0.3282, 0.0002], ["Ga", 0.8342, 0.6705, 0.0097], ["Ga", 0.8318, 0.1674, 0.0069], ["N", 0.1631, 0.6771, 0.0123], ["N", 0.3439, 0.996, 0.017], ["N", 0.1588, 0.1599, 0.0128], ["N", 0.3341, 0.505, 0.0134], ["N", 0.4957, 0.8286, 0.0145], ["N", 0.4838, 0.3222, 0.0137], ["N", 0.6632, 0.6637, 0.0147], ["N", 0.8264, 0.9956, 0.0128], ["N", 0.6679, 0.1706, 0.0154], ["N", 0.825, 0.4974, 0.0145], ["N", 0.0009, 0.8413, 0.0122], ["N", 0.0036, 0.3398, 0.0101], ["Ga", 0.1672, 0.6695, 0.0542], ["Ga", 0.3351, 0.9996, 0.057], ["Ga", 0.1657, 0.1658, 0.0548], ["Ga", 0.3338, 0.5018, 0.0551], ["Ga", 0.4985, 0.8326, 0.0555], ["Ga", 0.4967, 0.3312, 0.0552], ["Ga", 0.6635, 0.6661, 0.0567], ["Ga", 0.8328, 0.9972, 0.0554], ["Ga", 0.6645, 0.1664, 0.0568], ["Ga", 0.8326, 0.497, 0.0564], ["Ga", 0.0043, 0.8381, 0.0556], ["Ga", 0.003, 0.3367, 0.0549], ["N", 0.0, 0.5, 0.0695], ["N", 0.1667, 0.8333, 0.0695], ["N", 0.0, 0.0, 0.0695], ["N", 0.1667, 0.3333, 0.0695], ["N", 0.3333, 0.6667, 0.0695], ["N", 0.3333, 0.1667, 0.0695], ["N", 0.5, 0.5, 0.0695], ["N", 0.6667, 0.8333, 0.0695], ["N", 0.5, 0.0, 0.0695], ["N", 0.6667, 0.3333, 0.0695], ["N", 0.8333, 0.6667, 0.0695], ["N", 0.8333, 0.1667, 0.0695], ["Ga", 0.0, 0.5, 0.1116], ["Ga", 0.1667, 0.8333, 0.1116], ["Ga", 0.0, 0.0, 0.1116], ["Ga", 0.1667, 0.3333, 0.1116], ["Ga", 0.3333, 0.6667, 0.1116], ["Ga", 0.3333, 0.1667, 0.1116], ["Ga", 0.5, 0.5, 0.1116], ["Ga", 0.6667, 0.8333, 0.1116], ["Ga", 0.5, 0.0, 0.1116], ["Ga", 0.6667, 0.3333, 0.1116], ["Ga", 0.8333, 0.6667, 0.1116], ["Ga", 0.8333, 0.1667, 0.1116], ["N", 0.1667, 0.6667, 0.1253], ["N", 0.3333, 1.0, 0.1253], ["N", 0.1667, 0.1667, 0.1253], ["N", 0.3333, 0.5, 0.1253], ["N", 0.5, 0.8333, 0.1253], ["N", 0.5, 0.3333, 0.1253], ["N", 0.6667, 0.6667, 0.1253], ["N", 0.8333, 1.0, 0.1253], ["N", 0.6667, 0.1667, 0.1253], ["N", 0.8333, 0.5, 0.1253], ["N", 0.0, 0.8333, 0.1253], ["N", 1.0, 0.3333, 0.1253], ["Ga", 0.1667, 0.6667, 0.1674], ["Ga", 0.3333, 1.0, 0.1674], ["Ga", 0.1667, 0.1667, 0.1674], ["Ga", 0.3333, 0.5, 0.1674], ["Ga", 0.5, 0.8333, 0.1674], ["Ga", 0.5, 0.3333, 0.1674], ["Ga", 0.6667, 0.6667, 0.1674], ["Ga", 0.8333, 1.0, 0.1674], ["Ga", 0.6667, 0.1667, 0.1674], ["Ga", 0.8333, 0.5, 0.1674], ["Ga", 0.0, 0.8333, 0.1674], ["Ga", 1.0, 0.3333, 0.1674], ["N", 0.0, 0.5, 0.1811], ["N", 0.1667, 0.8333, 0.1811], ["N", 0.0, 0.0, 0.1811], ["N", 0.1667, 0.3333, 0.1811], ["N", 0.3333, 0.6667, 0.1811], ["N", 0.3333, 0.1667, 0.1811], ["N", 0.5, 0.5, 0.1811], ["N", 0.6667, 0.8333, 0.1811], ["N", 0.5, 0.0, 0.1811], ["N", 0.6667, 0.3333, 0.1811], ["N", 0.8333, 0.6667, 0.1811], ["N", 0.8333, 0.1667, 0.1811], ["Ga", 0.0, 0.5, 0.2231], ["Ga", 0.1667, 0.8333, 0.2231], ["Ga", 0.0, 0.0, 0.2231], ["Ga", 0.1667, 0.3333, 0.2231], ["Ga", 0.3333, 0.6667, 0.2231], ["Ga", 0.3333, 0.1667, 0.2231], ["Ga", 0.5, 0.5, 0.2231], ["Ga", 0.6667, 0.8333, 0.2231], ["Ga", 0.5, 0.0, 0.2231], ["Ga", 0.6667, 0.3333, 0.2231], ["Ga", 0.8333, 0.6667, 0.2231], ["Ga", 0.8333, 0.1667, 0.2231], ["N", 0.1667, 0.6667, 0.2369], ["N", 0.3333, 1.0, 0.2369], ["N", 0.1667, 0.1667, 0.2369], ["N", 0.3333, 0.5, 0.2369], ["N", 0.5, 0.8333, 0.2369], ["N", 0.5, 0.3333, 0.2369], ["N", 0.6667, 0.6667, 0.2369], ["N", 0.8333, 1.0, 0.2369], ["N", 0.6667, 0.1667, 0.2369], ["N", 0.8333, 0.5, 0.2369], ["N", 0.0, 0.8333, 0.2369], ["N", 1.0, 0.3333, 0.2369], ["H", 0.3333, 1.0, 0.2588], ["H", 0.1667, 0.1667, 0.2588], ["H", 0.3333, 0.5, 0.2588], ["H", 0.5, 0.8333, 0.2588], ["H", 0.6667, 0.6667, 0.2588], ["H", 0.6667, 0.1667, 0.2588], ["H", 0.8333, 0.5, 0.2588], ["H", 0.0, 0.8333, 0.2588], ["H", 1.0, 0.3333, 0.2588], ["N", 0.8006, 0.4099, 0.7941], ["Ti", 0.4478, 0.0684, 0.8037], ["N", 0.0778, 0.1096, 0.7634], ["O", 0.6221, 0.7782, 0.9613], ["La", 0.4693, 0.119, 0.6775], ["N", 0.8789, 0.6838, 0.6407], ["La", 0.2498, 0.0341, 0.7448], ["La", 0.4289, 0.5992, 0.9287], ["O", 0.7938, 0.1999, 0.9241], ["O", 0.9221, 0.0461, 0.8864], ["N", 0.3992, 0.4912, 0.7618], ["Ti", 0.454, 0.4037, 0.6708], ["N", 0.5557, 0.0094, 0.9608], ["N", 0.5747, 0.0067, 0.7979], ["N", 0.628, 0.3172, 0.9606], ["O", 0.0243, 0.1803, 0.6899], ["La", 0.4061, 0.2366, 0.8647], ["La", 0.5486, 0.6663, 0.7987], ["La", 0.6869, 0.6631, 0.7342], ["La", 0.5873, 0.9506, 0.7449], ["N", 0.1628, 0.5163, 0.7272], ["O", 0.9437, 0.999, 0.956], ["O", 0.8217, 0.497, 0.8963], ["N", 0.3565, 0.2416, 0.6473], ["La", 0.728, 0.9408, 0.9278], ["O", 0.9774, 0.8203, 0.7881], ["La", 0.2687, 0.3057, 0.7948], ["La", 0.694, 0.6014, 0.8697], ["O", 0.5, 0.4417, 0.9005], ["O", 0.7165, 0.0459, 0.8557], ["La", 0.0304, 0.3732, 0.9405], ["Ti", 0.8264, 0.938, 0.8518], ["O", 0.6262, 0.0085, 0.6928], ["La", 0.6813, 0.3048, 0.7446], ["La", 0.007, 0.255, 0.7344], ["O", 0.5706, 0.3722, 0.6958], ["O", 0.2978, 0.6402, 0.6426], ["O", 0.1524, 0.8169, 0.8982], ["O", 0.4855, 0.4608, 0.8253], ["N", 0.7074, 0.5822, 0.7851], ["Ti", 0.7431, 0.7237, 0.6553], ["Ti", 0.3514, 0.5459, 0.7288], ["N", 0.4908, 0.2505, 0.7868], ["O", 0.336, 0.4409, 0.6934], ["La", 0.335, 0.8757, 0.9322], ["O", 0.5126, 0.4909, 0.9607], ["O", 0.2106, 0.1748, 0.8383], ["Ti", 0.8843, 0.591, 0.7807], ["Ti", 0.9289, 0.9558, 0.7816], ["N", 0.9708, 0.5337, 0.9566], ["La", 0.1284, 0.9026, 0.8302], ["N", 0.0515, 0.0027, 0.6435], ["O", 0.0865, 0.6252, 0.7747], ["N", 0.4003, 0.0352, 0.8431], ["Ti", 0.6228, 0.4072, 0.8069], ["Ti", 0.1561, 0.1556, 0.6645], ["Ti", 0.1613, 0.584, 0.8066], ["O", 0.6489, 0.774, 0.8458], ["La", 0.815, 0.19, 0.8082], ["O", 0.0337, 0.6095, 0.6905], ["La", 0.8169, 0.1293, 0.6655], ["O", 0.2727, 0.953, 0.7891], ["O", 0.0996, 0.6616, 0.8344], ["O", 0.1294, 0.2941, 0.6408], ["O", 0.7702, 0.7396, 0.913], ["O", 0.7541, 0.8685, 0.7623], ["La", 0.4851, 0.8729, 0.8507], ["Ti", 0.6262, 0.1733, 0.9411], ["O", 0.9417, 0.3462, 0.8616], ["O", 0.2171, 0.1676, 0.9006], ["O", 0.8489, 0.3033, 0.6991], ["O", 0.7963, 0.1779, 0.757], ["La", 0.7657, 0.5486, 0.9408], ["N", 0.7053, 0.8723, 0.6437], ["N", 0.5593, 0.5525, 0.6465], ["O", 0.482, 0.0966, 0.7298], ["O", 0.1774, 0.4739, 0.9013], ["O", 0.2199, 0.0668, 0.693], ["O", 0.4867, 0.8159, 0.904], ["O", 0.6542, 0.2721, 0.6432], ["La", 0.0956, 0.2613, 0.8683], ["O", 0.9532, 0.4284, 0.6399], ["N", 0.9114, 0.0274, 0.8183], ["O", 0.9177, 0.8288, 0.8592], ["La", 0.7236, 0.2507, 0.8764], ["O", 0.6496, 0.3747, 0.8471], ["Ti", 0.0778, 0.6268, 0.7307], ["La", 0.0489, 0.8286, 0.6792], ["La", 0.3724, 0.2599, 0.939], ["O", 0.2072, 0.3405, 0.9597], ["O", 0.8717, 0.5589, 0.7401], ["La", 0.0298, 0.9339, 0.9115], ["O", 0.347, 0.6794, 0.8146], ["O", 0.3097, 0.6738, 0.959], ["O", 0.112, 0.3987, 0.8092], ["O", 0.4512, 0.9582, 0.6434], ["O", 0.1721, 0.8156, 0.7255], ["N", 0.2418, 0.0056, 0.9651], ["N", 0.5018, 0.7244, 0.7218], ["La", 0.4955, 0.7872, 0.6705], ["La", 0.1315, 0.4669, 0.672], ["N", 0.8076, 0.7416, 0.6922], ["La", 0.8041, 0.4684, 0.6719], ["La", 0.053, 0.5849, 0.8815], ["O", 0.4978, 0.1397, 0.9117]]}, "definitions": "The barrier for holes is the channel's valence edge less the insulator's, and that for electrons is the insulator's conduction edge less the channel's. By our own rule, the glass's valence edge passes over one filled level for every 20 anions, which in oxides usually puts it 0.2 to 0.7 eV under the highest, and with nitrogen can put it further. Its conduction edge passes over up to as many empty levels that are spread over fewer than ten atoms.", "run_times": ["r²SCAN and HSE06 on the channel's crystal (4 atoms): 11 s on 16 vCPUs (Intel Xeon).", "melt, quench and vibrations of the glass with PET-MAD, 6 runs (97 atoms): 1,618 to 2,582 s each on 4 vCPUs (AMD EPYC).", "r²SCAN relaxation of the glass in the DFT code, 6 runs (97 atoms): 433 to 887 s each on 16 vCPUs (AMD EPYC, Intel Xeon).", "levels of the glass in the DFT code, once with HSE06 and twice with dielectric-dependent PBE0, 6 runs (97 atoms): 292 to 486 s each on 16 vCPUs (AMD EPYC, Intel Xeon).", "melt and quench of the insulator on the channel with PET-MAD, 10 runs (273 atoms): 710 to 1,673 s each on 16 vCPUs (AMD EPYC, Intel Xeon).", "r²SCAN relaxation of the stack in the DFT code, 10 runs (363 atoms): 516 to 1,423 s each on 16 vCPUs (AMD EPYC, Intel Xeon)."]}